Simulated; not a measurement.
{"formula": "Sr3SnSe4", "space_group": "Pmm2", "property": "lattice thermal conductivity", "of": {"temperature_K": 300}, "method": {"name": "the phonons' Boltzmann equation with three-phonon, four-phonon and isotope scattering, and wave-like tunnelling between branches, on forces from r²SCAN+rVV10", "program": "The DFT code, phono3py 4.13 and FourPhonon 1.3, with our own scripts for the force constants", "known_error": "In our test of r²SCAN near 300 K on 44 crystals that are bonded in three dimensions, it lay typically 13% above single crystals' measured values and 50% above polycrystals', and one in ten was off by a factor of 2."}, "notes": ["The crystal is taken as perfectly ordered, and any mixing of its elements on one kind of site, as in a solid solution, would usually lower the conductivity, and greatly if their masses differ widely.", "The conductivity is a mean over directions, for the perfect lattice as it is at 0 K, whether or not that survives to this temperature.", "The force constants were fitted to the forces in 178 randomly displaced supercells, with Born charges found by perturbation theory with r²SCAN.", "The strongest bonds set the cubic forces' share, which says little of a loosely held atom.", "The carriers' medians are weighted by the heat that each mode carries, and that of the free path needn't be the product of the other two. These medians follow whichever modes still carry the heat, so more scattering can raise them.", "Branches are counted from the lowest at each wavevector.", "The phonons' mesh has 1,275 wavevectors, and a listed mode's share of the heat is that of all its equivalent wavevectors together. The modes nearest Γ also stand for the longer waves that the mesh misses, so their shares, and those of the lowest frequencies, depend on the mesh. The four-phonon rates are sampled at random, so the lifetime and share of a mode that is scattered mostly that way can be far off.", "Tunnelling between branches is in the conductivity, and is left out of the shares of the heat and of the medians.", "An element's sites are numbered in the order in which the structure lists them.", "Wavevectors q are in the reciprocal axes of the conventional cell.", "The values leave out spin–orbit coupling."], "caution": "The crystal's structure or ground state is in some doubt; see the notes after the results.", "structure": {"cell": {"a": 4.365, "b": 12.399, "c": 4.412}, "sites": [["Sr", "1a", 0, 0, 0], ["Sr", "2h", 0.5, 0.2528, 0.4968], ["Sn", "1b", 0, 0.5, 0.014], ["Se", "1c", 0.5, 0, 0.4998], ["Se", "1d", 0.5, 0.5, 0.4311], ["Se", "2g", 0, 0.2526, 0.9985]], "relaxed_in": "r²SCAN+rVV10", "starting_structure": "a calculated one from the Open Quantum Materials Database"}, "values": {"conductivity_W_per_m_K": 3.1, "conductivity_by_axis_W_per_m_K": {"a": 4.0, "b": 2.0, "c": 3.5}, "isotopically_pure_conductivity_W_per_m_K": 3.2, "conductivity_in_100_nm_grains_W_per_m_K": 2.6, "conductivity_by_axis_within_one_100_nm_grain_W_per_m_K": {"a": 3.3, "b": 1.7, "c": 2.9}, "frequency_below_which_heat_is_carried_in_100_nm_grains_cm-1": {"50%": 79, "90%": 138}, "percent_of_heat_by_the_lowest_three_branches_in_100_nm_grains": 29, "lattice_thermal_diffusivity_mm2_per_s": 2.3, "isochoric_heat_capacity_MJ_per_m3_K": 1.35, "heat_carriers": {"median_free_path_nm": 11, "median_speed_km_per_s": 1.9, "median_lifetime_ps": 5.4, "percent_of_heat_capacity_that_carries_half_the_heat": 5.9}, "frequency_below_which_heat_is_carried_cm-1": {"50%": 74, "90%": 134}, "percent_of_heat_by_frequency_cm-1": {"0 to 20": 12, "20 to 40": 17, "40 to 60": 13, "60 to 80": 15, "80 to 100": 19, "100 to 120": 10, "120 to 140": 7, "140 to 160": 5, "over 160": 3}, "percent_of_heat_by_branch": {"1": 15, "2": 13, "3": 9, "4": 5, "5": 6, "6": 7, "7 to 24": 45}, "modes_that_carry_the_most_heat": [{"branch": 2, "at": "q = (0, 1/5, 0)", "equivalent_wavevectors": 2, "frequency_cm-1": 11, "speed_km_per_s": 2.0, "lifetime_ps": 170, "percent_of_heat": 1.4}, {"branch": 1, "at": "q = (1/17, 0, 0)", "equivalent_wavevectors": 2, "frequency_cm-1": 8, "speed_km_per_s": 1.9, "lifetime_ps": 230, "percent_of_heat": 1.3}, {"branch": 2, "at": "q = (1/17, 0, 1/15)", "equivalent_wavevectors": 4, "frequency_cm-1": 13, "speed_km_per_s": 1.9, "lifetime_ps": 120, "percent_of_heat": 1.2}, {"branch": 1, "at": "q = (0, 1/5, 0)", "equivalent_wavevectors": 2, "frequency_cm-1": 10, "speed_km_per_s": 1.8, "lifetime_ps": 150, "percent_of_heat": 1.0}, {"branch": 3, "at": "q = (0, 0, 1/15)", "equivalent_wavevectors": 2, "frequency_cm-1": 20, "speed_km_per_s": 3.8, "lifetime_ps": 38, "percent_of_heat": 1.0}, {"branch": 1, "at": "q = (0, 0, 1/15)", "equivalent_wavevectors": 2, "frequency_cm-1": 9, "speed_km_per_s": 1.9, "lifetime_ps": 150, "percent_of_heat": 1.0}, {"branch": 3, "at": "q = (1/17, 0, 0)", "equivalent_wavevectors": 2, "frequency_cm-1": 18, "speed_km_per_s": 3.9, "lifetime_ps": 37, "percent_of_heat": 0.9}, {"branch": 3, "at": "q = (1/17, 1/5, 1/15)", "equivalent_wavevectors": 8, "frequency_cm-1": 34, "speed_km_per_s": 3.5, "lifetime_ps": 9.8, "percent_of_heat": 0.7}], "heat_capacity_weighted_anharmonic_linewidth_percent_of_frequency": 3.0, "cubic_forces_at_classical_thermal_displacements_percent_of_harmonic": 22, "four_phonon_percent_of_heat_carrying_phonons_scattering": 17, "tunnelling_percent_of_conductivity": 9}, "ground_state": {"method": "r²SCAN+rVV10", "program": "dft", "energy_above_hull_meV_per_atom": 20, "magnetic_order": "none"}, "notes_on_the_results": {"notes": ["The conductivity would be 25% higher without four-phonon scattering, and 3% lower in the relaxation-time approximation.", "Our own correction for the longest sound waves, which phono3py's mesh samples poorly, gives 5% of the conductivity.", "The grains' walls are taken to scatter every phonon. The conductivity in grains includes 0.27 W/(m K) of tunnelling, which was calculated again with the walls' scattering added to the modes' widths. The values by axis within one grain include tunnelling.", "Tunnelling isn't calculated again for the mean values without four-phonon scattering and with one isotope of each element, but is held at 0.27 W/(m K).", "By the fitted force constants, the lowest optical mode at Γ is 41 cm⁻¹, with 53% of its kinetic energy on Se (38% on Se2 and 11% on Se1), 30% on Sn and 18% on Sr (13% on Sr1); and the lowest mode of the waves that double the cell, at q = (0, 1/2, 0), is 23 cm⁻¹, moving the atoms mostly along a, with 53% of its kinetic energy on Sr (31% on Sr2 and 23% on Sr1) and 47% on Se (26% on Se3 and 20% on Se1). Under 40 cm⁻¹ the fit can be off by tens of cm⁻¹, and can hide a weak instability. A mode can be low because its atoms are heavy, so these shares needn't show which atom is held most loosely.", "A separate calculation of its harmonic spectrum, by frozen waves, found no imaginary mode at its own wavevectors.", "The remaining notes are on the crystal's structure and ground state.", "At its size, the gap in r²SCAN+rVV10 is typically 20 to 40% too narrow, by our tests, and can be under half the real one."]}, "run_times": {"this_property": ["Drawing of randomly displaced supercells: 1 s on 4 vCPUs (Intel Xeon).", "r²SCAN+rVV10 single point, 182 runs: from 6 s (24 atoms, 12 k-points) to 26 s (40 atoms, 18 k-points) on 16 vCPUs, summing to 37 min.", "r²SCAN DFPT permittivity and Born charges with their ground state (8 atoms, 100 k-points, 243-point k-mesh for the density and further k-points of its own for the field's response): 90 s on 16 vCPUs (AMD EPYC).", "phono3py and FourPhonon, phonon Boltzmann transport with three-phonon scattering and randomly sampled four-phonon processes, after a fit of force constants to given forces (8 atoms, 1,275 three-phonon q-points): 3.9 min on 16 vCPUs (Intel Xeon).", "Together these used 11 vCPU-hours."]}}